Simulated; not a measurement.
{"formula": "CrFe2", "space_group": "P-3m1", "property": "magnetic moments under pressure", "method": {"name": "r²SCAN, from cells of slightly less and more volume with the shape and atoms relaxed, at 0 K", "program": "dft", "known_error": "In our tests of r²SCAN on three strongly magnetic metals, the net moment's fall with pressure was within 12% of the measured one in two of them, but three times too small in YFe₂, and in 29 crystals whose d ln m/d ln V was 1 or more, another meta-GGA found no magnetic order in half, and typically differed by a factor of two in the rest."}, "notes": ["The remaining notes are on the crystal's structure and ground state.", "r²SCAN puts the magnetic metals Cr, Fe and Co too low in energy beside many of their compounds, so one that has been made can seem unstable, most of all where that element is among its competing phases.", "r²SCAN can give a metal moments that are too large, or that the real one lacks, and can choose the wrong order."], "caution": "The crystal's structure or ground state is in some doubt; see the notes after the results.", "structure": {"cell": {"a": 4.038, "c": 2.432}, "sites": [["Cr", "1a", 0, 0, 0], ["Fe", "2d", "1/3", "2/3", 0.3318]], "relaxed_in": "r²SCAN", "starting_structure": "a calculated one from the Alexandria database"}, "values": {"log_moment_slope_with_log_volume": 1.41, "hydrostatic_bulk_modulus_GPa": 190}, "ground_state": {"method": "r²SCAN", "program": "dft", "energy_above_hull_meV_per_atom": 190, "magnetic_order": "ferrimagnetic"}, "notes_on_the_results": {"notes": ["With 2% less and more volume (steps of 0.02 in ln V), and the shape and atoms relaxed, in the same magnetic order, the pressure changes by +4.00 and −3.61 GPa, which is a bulk modulus of 190 GPa. Each 1% of volume changes a by 0.35% and c by 0.30%.", "The integral of the spin density's size, which is 2.07 μB per atom, changes by −2.82% when squeezed and by +2.84% when stretched, so d ln m/d ln V is 1.41. The net moment changes by −0.017 and +0.013 μB per formula unit.", "The remaining notes are on the crystal's structure and ground state.", "Learned potentials relaxed some other structures of this formula and put them higher, and DFT didn't calculate them, so one may still be lower."]}, "run_times": {"this_property": ["r²SCAN relaxation in a fixed cell, 5 runs (3 atoms, 6,561 k-points, spin-polarised, 1 step): 11 to 18 s each on 16 vCPUs (Intel Xeon), summing to 72 s."]}}